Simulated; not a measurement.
{"formula": "Sr2Cr2O5N", "space_group": "P4/mmm", "property": "relaxed structure and formation energy", "method": {"name": "r²SCAN+U (U = 1 eV on Cr)", "program": "dft", "known_error": "On oxides and halides with a U in our tests, it missed measured formation enthalpies by 0.03 eV per atom and volumes by 1% on average. Its competing phases and elements may have used any of our builds. Put on one zero, their energies agreed within 0.13 meV per atom in nine of ten, but about one magnetic run in fifty ended in another state."}, "notes": ["A learned potential took the relaxation's first steps, and DFT finished it. No distortion of lower symmetry was looked for, except any that an order of spins or orbitals brings, so the crystal may be unstable against one.", "The hull is built from a list of measured and predicted phases of these elements, in the same method. Most of those were relaxed by a learned potential and then loosely by DFT, which in a few left the potential's cell as it was.", "The energies of the metals with a U, and of O₂, F₂ and Cl₂, each have a shift that is fitted to measured formation enthalpies.", "The states at the Fermi level are averaged over about 0.1 eV.", "A label such as Sr1 counts that element's sites, in the structure's order.", "Our list of phases has no other structure of this formula, so none was compared.", "r²SCAN+U can choose the wrong magnetic order, or give one to a crystal that really has none."], "caution": "Some of these results are doubtful; see the notes after them.", "structure": {"cell": {"a": 3.872, "c": 7.47}, "sites": [["Sr", "1a", 0, 0, 0], ["Sr", "1b", 0, 0, 0.5], ["Cr", "2h", 0.5, 0.5, 0.2591], ["O", "1c", 0.5, 0.5, 0], ["O", "4i", 0, 0.5, 0.2525], ["N", "1d", 0.5, 0.5, 0.5]], "relaxed_in": "r²SCAN+U (U = 1 eV on Cr)", "before_relaxation": {"source": "a calculated one from the Open Quantum Materials Database", "space_group": "P4/mmm", "cell": {"a": 3.911, "c": 7.493}, "sites": [["Sr", "1a", 0, 0, 0], ["Sr", "1b", 0, 0, 0.5], ["Cr", "2h", 0.5, 0.5, 0.2574], ["O", "1c", 0.5, 0.5, 0], ["O", "4i", 0, 0.5, 0.2518], ["N", "1d", 0.5, 0.5, 0.5]]}}, "values": {"formation_energy_eV_per_atom": -2.219, "energy_above_hull_meV_per_atom": 252, "band_gap_eV": 0.0, "states_at_fermi_level_per_eV_per_atom": 0.3, "unenhanced_sommerfeld_coefficient_mJ_per_K2_per_mol_of_atoms": 0.7, "density_g_per_cm3": 5.53, "volume_Å3_per_atom": 11.2, "magnetic_order": "antiferromagnetic", "kind_of_order_is_decided_in_this_method": false, "net_moment_μB_per_formula_unit": 0.0, "dimensions_of_bonding": 3, "is_polar": false, "nearest_neighbours_Å": {"Cr–N": 1.8, "Cr–O": 1.94, "Sr–O": 2.68}, "neighbours": {"Sr1": "12 O (8 at 2.70 and 4 at 2.74 Å) [SrO₁₂ cuboctahedron]", "Sr2": "8 O at 2.68 Å and 4 N at 2.74 Å [SrO₈N₄ cuboctahedron]", "Cr": "1 N at 1.80 Å and 5 O at 1.94 Å [CrNO₅ octahedron]", "O1": "2 Cr at 1.94 Å (180° apart) and 4 Sr at 2.74 Å", "O2": "2 Cr at 1.94 Å (177° apart) and 4 Sr (2 at 2.68 and 2 at 2.70 Å)", "N": "2 Cr at 1.80 Å (180° apart) and 4 Sr at 2.74 Å"}, "shortest_distances_of_other_pairs_Å": {"Sr–Cr": 3.28, "Cr–Cr": 3.6, "Sr–Sr": 3.74}, "lowest_mixture_of_other_formulas": [{"formula": "SrCr2O4", "space_group": "Pmmn", "share_of_atoms": 0.7, "formation_energy_eV_per_atom": -2.66, "structure_is_from": "the Materials Project"}, {"formula": "SrO", "space_group": "Fm-3m", "share_of_atoms": 0.2, "formation_energy_eV_per_atom": -3.05, "structure_is_from": "the Materials Project"}, {"formula": "N2", "share_of_atoms": 0.1}], "energy_above_that_mixture_meV_per_atom": 252}, "notes_on_the_results": {"notes": ["Through its 12 O, Sr1 shares faces with 6 Sr and 8 Cr, and corners with 12 Sr. Through its 8 O and 4 N, Sr2 shares faces with 6 Sr and 8 Cr, and corners with 12 Sr. Through its 5 O and 1 N, Cr shares faces with 8 Sr, and corners with 6 Cr (Cr–N/O–Cr 177 to 180°).", "The formation energy is relative to fcc Sr (ferromagnetic in r²SCAN, unlike the real metal; the moments lower that metal by about 8 meV per Sr atom), Cr's fitted energy, O₂'s fitted energy and N₂ molecules.", "The magnetic order is undecided, since the states that were compared may fill their orbitals differently.", "In its magnetic order, a distortion strains the crystal by up to 1.3%, which is averaged out in the structure that is given.", "Occupations of the d shells' natural orbitals, out of 1 for each spin, with U = 1 eV on Cr: Cr, majority 0.84, 0.82, 0.70, 0.43, 0.36 and minority 0.36, 0.30, 0.21 × 2, 0.18.", "The electrons with a U may settle in several states, and this is the lowest that a search found in this cell.", "Its electrons could fill whole bands, but these overlap the next by at least 0.70 eV.", "The crystal comes out as a metal with its U, which suits insulators: a U favours moments, and an order of charges or orbitals that would open a gap can be missed."]}, "run_times": {"relaxation_and_ground_state": ["The learned potential PET-OMat, first guess at the structure, which DFT may not use (10 atoms): 14 s on 4 vCPUs (AMD EPYC).", "r²SCAN+U single point, 40 runs: from 9 s (10 atoms, 72 k-points, spin-polarised) to 58 s (10 atoms, 810 k-points, spin-polarised) on 4 vCPUs (Intel Xeon), summing to 17 min.", "r²SCAN+U single point, 7 runs (20 atoms, spin-polarised): from 6 s (144 k-points, light settings) to 19 s (400 k-points) on 16 vCPUs (AMD EPYC), summing to 79 s.", "r²SCAN+U search for the lowest filling of the orbitals, 3 runs (spin-polarised, light settings): from 20 s (10 atoms, 24 k-points) to 34 s (10 atoms, 32 k-points) on 4 vCPUs (Intel Xeon), summing to 76 s.", "r²SCAN+U relaxation, 4 runs (spin-polarised): from 10 s (10 atoms, 384 k-points, 5 steps) to 27 s (20 atoms, 200 k-points, 6 steps) on 16 vCPUs (AMD EPYC), summing to 68 s.", "r²SCAN+U single point with band energies (20 atoms, 400 k-points, bands at 164 k-points, spin-polarised): 48 s on 16 vCPUs (Intel Xeon).", "Together these used 2.1 vCPU-hours."]}}